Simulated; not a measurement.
{"formula": "TlAcNb2O7", "space_group": "P4/mmm", "property": "spin–orbit splittings at the band edges", "method": {"name": "r²SCAN with spin–orbit coupling", "program": "dft", "known_error": "In our tests on 11 semiconductors with no atom heavier than tellurium, r²SCAN's split-off energies were typically 5% under the measured ones (in Carrier and Wei, arXiv:cond-mat/0403409), while its gaps are usually too narrow, and its spin splittings have had only one test against measurement (Sakano et al., arXiv:1205.3005)."}, "notes": ["The bands, and so the gap, were made self-consistent with spin–orbit coupling, with no atom moved.", "The crystal has an inversion, which with time reversal keeps every level twofold, so no band's spins are split.", "The remaining notes are on the crystal's structure and ground state.", "The gap in r²SCAN is typically 20 to 30% too narrow, by our tests.", "With spin–orbit coupling a gap in r²SCAN is usually too narrow, so it needn't be nearer the real one than the gap without."], "structure": {"cell": {"a": 3.895, "c": 11.245}, "sites": [["Tl", "1a", 0, 0, 0], ["Ac", "1b", 0, 0, 0.5], ["Nb", "2h", 0.5, 0.5, 0.2891], ["O", "1d", 0.5, 0.5, 0.5], ["O", "2h", 0.5, 0.5, 0.1316], ["O", "4i", 0, 0.5, 0.3268]], "relaxed_in": "r²SCAN", "starting_structure": "a calculated one from the Alexandria database"}, "values": {"r²SCAN_gap_without_the_coupling_eV": 2.07, "r²SCAN_gap_with_the_coupling_eV": 1.96, "valence_top_at": "A", "conduction_bottom_at": "Z", "valence_spin_splitting_meV": 0, "valence_spin_splitting_coefficient_α_eV_Å": 0, "conduction_spin_splitting_meV": 0, "conduction_spin_splitting_coefficient_α_eV_Å": 0}, "ground_state": {"method": "r²SCAN", "program": "dft", "energy_above_hull_meV_per_atom": 25, "magnetic_order": "none"}, "notes_on_the_results": {"notes": ["Without the coupling, neither edge is a threefold level that lies clear of the other bands, so no split-off energy is given."]}, "run_times": {"this_property": ["r²SCAN+SOC single point with band energies (11 atoms, 50 k-points, with a search for the band edges over many further k-points): 99 s on 16 vCPUs (Intel Xeon)."]}}